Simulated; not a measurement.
{"formula": "Y12Cu5Sn", "space_group": "Immm", "property": "plasma frequency and Fermi velocity", "method": {"name": "r²SCAN", "program": "The DFT code and BoltzTraP2 26.3.1", "known_error": "In our tests on 28 metals, its plasma frequencies missed the measured ones by 13% in the median and were mostly too high, most of all in the magnets Fe and FeSn, at 1.7 and 2.6 times the measured."}, "notes": ["BoltzTraP2 interpolated the bands from 591 irreducible k-points. The sums over the Fermi surface are at 300 K, without spin–orbit coupling. The plasma frequency is Drude's, unscreened. All electrons are taken to have one mean free path λ, which isn't calculated. Correlations that make electrons heavier are left out.", "These are the figures of the magnetic order that is given, and can change much with that order."], "caution": "The crystal's structure or ground state is in some doubt; see the notes after the results.", "structure": {"cell": {"a": 9.491, "b": 9.719, "c": 10.139}, "sites": [["Y", "8l", 0, 0.1928, 0.2211], ["Y", "8m", 0.3039, 0, 0.3211], ["Y", "8n", 0.2857, 0.1801, 0], ["Cu", "2a", 0, 0, 0], ["Cu", "4g", 0, 0.3623, 0], ["Cu", "4j", 0.5, 0, 0.1206], ["Sn", "2c", 0.5, 0.5, 0]], "relaxed_in": "r²SCAN", "starting_structure": "a calculated one from the Alexandria database"}, "values": {"plasma_frequency_eV": 1.48, "rms_fermi_velocity_1e5_m_per_s": 1.76, "resistivity_times_mean_free_path_1e-16_ohm_m2": 43.9, "lowest_plasma_frequency_eV": 1.32, "highest_plasma_frequency_eV": 1.68, "resistivity_times_mean_free_path_along_best_axis_1e-16_ohm_m2": 35.5, "resistivity_times_mean_free_path_along_worst_axis_1e-16_ohm_m2": 53.7, "spin_polarisation_of_current_percent": 22}, "ground_state": {"method": "r²SCAN", "program": "dft", "energy_above_hull_meV_per_atom": 17, "magnetic_order": "ferromagnetic", "kind_of_order_is_decided_in_this_method": false}, "notes_on_the_results": {"notes": ["The plasma frequency is 1.68 eV along c, 1.41 along a and 1.32 along b, with a root mean square of 1.48.", "The resistivity times λ is 35.5 × 10⁻¹⁶ Ω m² along c, 46.4 along a and 53.7 along b, with a harmonic mean of 43.9.", "The mean plasma frequency is 1.15 eV for the majority spin and 0.92 eV for the minority spin, which add in squares. In these sums the two spins have 0.37 and 0.33 states per eV and atom, with root-mean-square velocities of 1.90 and 1.60 × 10⁵ m/s. With one relaxation time, the current's spin polarisation is 22%, in favour of the majority spin.", "The remaining notes are on the crystal's structure and ground state.", "DFT often gives a metal weak moments that the real one lacks, so this one's may not be real."]}, "run_times": {"this_property": ["r²SCAN single point with band energies, 8 runs (18 atoms, 192 k-points, spin-polarised): from 82 s (bands at 89 k-points) to 3.3 min (bands at 320 k-points) on 16 vCPUs (AMD EPYC), summing to 19 min.", "BoltzTraP2, band interpolation and Boltzmann transport, 4 runs (18 atoms, 22 bands): from 3 s (38 irreducible k-points) to 8 s (216 irreducible k-points) on 4 vCPUs (AMD EPYC), summing to 20 s.", "Together these used 5.1 vCPU-hours."]}}